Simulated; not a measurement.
{"formula": "Ca4Ni", "space_group": "Ibam", "property": "orbital make-up of the electronic states", "method": {"name": "r²SCAN, with Löwdin's projections of the states", "program": "our DFT code", "known_error": "In our tests on 61 crystals, our DFT code and VASP agreed within 0.05 eV on a centre and 1 point on a share nine times in ten, but another choice of orbitals often changes a share by 10 to 60% of itself, and typically moves a centre by 0.1 eV, or by 0.3 for an early metal's d and 0.7 for a metal's p."}, "notes": ["Our DFT code projects the states on free atoms' orbitals, made orthogonal by Löwdin's method, and our own script averages over energy, so counts and shares are approximate.", "A shell's centre is the mean energy of the middle 80% of its filled states, over all its element's atoms, and its marks are the means around their 10% and 90% points. Its count includes its share of the bonds, so a formally empty shell has one too.", "Energies are from the Fermi level, and states are counted down to −12 eV. A shell may have gaps between its marks, so its centre is a mean and needn't be a level. Weight in a distant band can pull a mark far out, and the centre too.", "Densities of states are of both spins, and are converged to about 5%, except beside narrow peaks and in dips. Those at the Fermi level are averaged over about 0.1 eV, so beside a steep edge they take in its tail.", "The rest of the states lies in shells that aren't named, such as most elements' outer s, or in no orbital, as between the atoms. Most metals' empty p shells aren't projected on, so their neighbours' counts and shares take in part of that weight.", "The empty d shell of Ca is projected on for the shares, and not for the counts.", "The d shell of Ca is wide enough to take in part of the neighbours' states, so its weight at the Fermi level can be too high."], "caution": "The crystal's structure or ground state is in some doubt; see the notes after the results.", "values": {"filled_shells": {"Ni 3d": {"electrons_per_atom": 9.2, "centre_eV": -1.55, "lower_mark_eV": -1.9, "upper_mark_eV": -1.1}}, "states_at_the_fermi_level_per_eV_per_atom": 0.74, "mean_states_per_eV_per_atom_in_ranges_from_the_fermi_level": {"−1.5 to 0 eV": 1.07, "−0.3 to 0 eV": 0.63, "0 to 0.3 eV": 0.91, "0 to 1.5 eV": 1.2}, "shares_at_the_fermi_level_percent": {"Ca 3d": 57, "Ni 3d": 6, "the rest": 36}, "states_at_the_fermi_level_per_eV_per_atom_of_its_element": {"Ca 3d": 0.53, "Ni 3d": 0.24}}, "structure": {"cell": {"a": 7.225, "b": 14.537, "c": 6.425}, "sites": [["Ca", "8j", 0.1495, 0.1653, 0], ["Ca", "8j", 0.1965, 0.427, 0], ["Ni", "4a", 0, 0, 0.25]], "relaxed_in": "r²SCAN", "starting_structure": "a calculated one from the Alexandria database"}, "ground_state": {"method": "r²SCAN", "program": "our DFT code", "energy_above_hull_meV_per_atom": 69, "magnetic_order": "ferrimagnetic", "kind_of_order_is_decided_in_this_method": false}, "notes_on_the_results": {"notes": ["Within 1.5 eV of the Fermi level the density of states, per eV and atom and averaged over about 0.1 eV, is highest (2.41) at −1.40 eV. It stays above half of that from −1.98 to −1.07 eV, which reaches beyond those 1.5 eV. Within 1.5 eV of the Fermi level it is lowest (0.59) at −0.20 eV.", "The remaining notes are on the crystal's structure and ground state.", "Another structure of this formula, one from Alexandria in space group Pm-3m, lies 21 meV per atom below the crystal.", "The magnetic order is undecided, since the lowest states are too close to rank with confidence. DFT often gives a metal weak moments that the real one lacks, so this one's may not be real."]}, "run_times": {"this_property": ["Our DFT code, r²SCAN single point with density of states, 2 runs (10 atoms, 6×6×6 k-mesh, 11×11×11 k-mesh for the density of states, spin-polarised): 57 to 74 s each on 16 vCPUs (AMD EPYC).", "Of these, the runs added for the analysis of the shells (methods run: r²SCAN) used 20 vCPU-minutes.", "Of these, the runs added for the analysis of the Fermi level (methods run: r²SCAN) used 15 vCPU-minutes.", "A calculation may also rest on runs that weren't added for it."]}}